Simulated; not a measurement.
{"material": "amorphous SiO₂/largely crystalline HfO₂ with an oxide layer of 75% Gd and 25% Zr", "family": "dipole layers between amorphous silica and largely crystalline hafnia", "design": {"dopant": "Zr", "codopant": "Gd", "share": 75}, "added_cations_1e14_per_cm2": {"Gd": 5.44, "Zr": 1.81}, "method": "Learned potentials made this structure. NEP89 quenched the two films, and PET-MAD relaxed them, and then, with every mass set to 25 u, melted the middle of the stack at 5000 K, held it at 3200 K for 4.5 ps, cooled it to 1400 K in 9 ps and then to 100 K, and relaxed it. r²SCAN in VASP at 420 eV (PAW, Γ point, dipole correction) then relaxed it for up to 12 steps, towards 0.12 eV/Å. Atoms tagged 0 stayed where the potentials put them, and those tagged 2 moved as one body. A threshold shift is the vacuum step of a blank, which is the same stack with a layer of HfO₂, less this stack's. The learned potential is poor for open 4f shells, so it melted Y in place of Gd, and only the DFT relaxation tells the two apart. There Gd is trivalent, with its 4f electrons held in the core, so their levels are left out of the gap. Our DFT code has no PAW file of Eu, Gd or Yb with 4f in the core, so VASP calculated these cells. The undoped ones are our DFT code's.", "check_against_measurements": "This method missed its check: for six elements, differences between mean shifts were 0.32 V off, where 0.25 was allowed and predicting no change gives 0.44. That supports a large change's direction, and not its size. The other quantities are unchecked. Measured with Gd alone, in other stacks: about −0.35 V from a cap of unknown dose, though +0.11 V without the gate's silicon overlayer (Caraveo-Frescas et al., Applied Physics Letters, 2012). No measured shift was compared for Zr.", "limits": "There is no silicon channel, gate metal or fixed charge, and the layer was put at the interface by hand. The potentials have no explicit long-range electrostatics. PET-MAD's energies favour large dipoles more than r²SCAN's do, so it probably exaggerates differences between layers. The slab's free faces can set its gap. The melt's height is fixed by an assumed volume for each oxide, which the added thickness mostly repeats.", "note": "This is one small glass. Its step scatters from glass to glass by 0.6 to 1.2 V, depending on the layer, so only the mean of many is a prediction. A state's shares are of its weight inside VASP's PAW spheres, and another division would give other shares.", "zero_of_the_shifts": "The blank only adds HfO₂ to HfO₂, which should shift nothing, yet its vacuum step lies 0.26 ± 0.05 V from that of the stack with no layer, for an unknown cause. So the zero of these shifts is unsure by about that much, and those from the blank were mostly more negative than the measured ones. This layer's mean shift is negative from the blank and positive from the stack with no layer, so the calculation doesn't show which way it moves a threshold.", "threshold_shift_of_all_cells_V": {"mean": -0.244, "standard_error": 0.07, "cells": 128, "mean_from_the_stack_with_no_layer": 0.021}, "r2SCAN": {"vacuum_step_hafnia_less_silica_eV": -1.25, "slab_gap_eV": 4.355, "highest_filled_state_shares": {"Si": 0.0, "O": 0.91, "Hf": 0.05, "Zr": 0.0, "Gd": 0.04}, "lowest_empty_state_shares": {"Si": 0.02, "O": 0.13, "Hf": 0.16, "Zr": 0.65, "Gd": 0.04}, "threshold_shift_V": 0.288, "largest_force_left_eV_per_angstrom": 0.257, "dopants": {"Gd": {"effective_coordination_number": 5.33, "oxygen_bond_angstrom": 2.299, "share_of_its_oxygens_on_Si": 0.33, "share_of_its_oxygens_on_Hf": 0.63}, "Zr": {"effective_coordination_number": 5.35, "oxygen_bond_angstrom": 2.108, "share_of_its_oxygens_on_Si": 0.36, "share_of_its_oxygens_on_Hf": 0.55}}, "Si_O_Si_bridges": 43, "oxygens_on_one_Si": 10, "O_O_bonds": 0}, "structure_from_the_learned_potentials": {"cell_angstrom": [10.5, 10.5, 29.0], "elements": "Si O Si O O Si Si O Si O O O O Si O Si O O O O Si O Si O O Si Si Si O O O O Si O O Si O O O Si O O O Si O Si O O O O O O O Si Si O O O O O O O Si Si Si O Si O O Si O O Hf Hf Hf Hf Hf O O O Hf Hf O Hf Hf O O O O O O Hf O O O O O O Hf Hf O Hf O O O O O O Hf O O O Hf O Hf O Hf Hf O O O O O Hf O Hf O O O O O Hf Hf O Hf Hf O O O O O O O O Zr O Gd O O O O Gd Gd O O Gd Zr O Gd O Gd O O O O", "tags": "111100101001000000000101111000010101001010100010101100110001111111110011222122222111221121121212111112121112121222121121221212121221122121112122111111111111111111111", "positions_angstrom": [[7.027, 4.74, 9.089], [3.976, 2.111, 9.724], [5.999, 3.38, 13.132], [0.973, 7.878, 16.32], [0.617, 8.298, 5.714], [5.634, 7.336, 8.395], [4.533, 3.428, 10.504], [6.863, 6.361, 8.844], [10.208, 9.01, 13.135], [8.092, 10.269, 7.791], [0.619, 5.64, 5.85], [4.847, 8.153, 9.557], [3.835, 1.949, 5.224], [0.667, 4.243, 6.68], [4.625, 6.351, 7.569], [8.202, 0.136, 6.196], [4.425, 3.103, 7.466], [7.179, 9.641, 5.384], [0.771, 4.534, 8.278], [8.822, 2.155, 8.425], [4.677, 1.736, 8.304], [5.567, 4.229, 9.561], [8.435, 2.931, 7.058], [2.321, 9.227, 9.928], [5.245, 2.871, 11.817], [2.661, 5.757, 11.559], [5.073, 9.132, 13.215], [1.352, 7.004, 6.31], [7.817, 1.752, 6.073], [5.42, 7.312, 5.223], [9.778, 3.491, 6.358], [10.01, 8.856, 9.738], [3.579, 0.453, 5.867], [9.674, 2.556, 11.581], [2.006, 3.444, 6.247], [3.673, 8.562, 10.604], [9.753, 10.49, 5.716], [1.272, 7.04, 7.944], [3.352, 7.167, 11.315], [5.799, 8.831, 5.789], [4.309, 9.471, 11.804], [2.869, 7.014, 5.762], [4.387, 9.759, 14.536], [7.788, 0.97, 8.839], [6.238, 1.427, 8.628], [0.658, 9.84, 6.212], [7.985, 4.27, 10.352], [2.009, 0.063, 5.657], [9.752, 6.384, 9.654], [0.725, 9.852, 7.821], [8.204, 0.67, 10.373], [9.494, 10.433, 12.472], [3.978, 0.544, 7.445], [3.627, 3.347, 6.07], [9.524, 7.64, 10.694], [0.459, 0.618, 10.268], [5.976, 8.555, 7.382], [4.214, 4.76, 5.471], [7.401, 4.099, 7.581], [2.59, 5.673, 13.214], [0.88, 9.534, 14.081], [6.648, 9.568, 13.242], [8.632, 3.847, 11.826], [0.71, 5.951, 9.083], [9.63, 0.965, 11.145], [3.664, 7.134, 16.106], [0.828, 9.739, 9.433], [8.946, 5.144, 12.728], [4.566, 9.791, 5.306], [4.319, 6.324, 5.966], [3.435, 4.449, 11.039], [1.432, 5.781, 10.517], [6.846, 4.332, 22.246], [9.433, 2.579, 23.344], [4.183, 9.582, 23.337], [2.784, 4.223, 17.457], [9.436, 9.579, 23.342], [8.286, 0.833, 23.77], [5.437, 6.08, 21.761], [2.715, 6.081, 21.957], [1.599, 4.332, 22.248], [5.392, 6.082, 19.645], [3.955, 2.34, 17.599], [0.042, 2.683, 19.661], [9.432, 6.078, 23.344], [5.477, 4.335, 23.72], [1.376, 4.271, 20.218], [4.148, 4.453, 19.071], [0.227, 7.834, 23.71], [3.921, 9.696, 17.616], [1.254, 4.402, 15.953], [1.6, 7.832, 22.24], [9.249, 2.389, 17.924], [8.285, 4.332, 23.772], [4.089, 0.804, 19.706], [0.226, 4.328, 23.718], [4.2, 4.36, 15.919], [1.384, 0.908, 19.989], [2.579, 0.844, 18.279], [5.463, 9.524, 16.2], [6.62, 0.822, 20.1], [6.848, 7.827, 22.242], [7.262, 3.687, 15.984], [2.712, 2.584, 21.96], [9.537, 4.516, 19.44], [9.478, 0.843, 15.286], [9.106, 6.006, 16.784], [0.188, 2.574, 21.762], [5.182, 2.622, 19.616], [7.967, 6.078, 21.95], [6.497, 7.867, 20.161], [5.434, 2.59, 21.761], [6.85, 0.832, 22.242], [2.712, 9.583, 21.949], [10.476, 9.442, 19.594], [5.476, 0.834, 23.709], [7.917, 0.787, 18.447], [5.212, 9.479, 19.624], [8.286, 7.825, 23.77], [1.878, 5.985, 18.173], [7.962, 2.584, 21.956], [3.036, 7.836, 23.767], [9.275, 9.778, 17.679], [4.183, 2.584, 23.347], [1.402, 7.873, 20.133], [1.597, 0.832, 22.243], [9.517, 7.645, 19.346], [3.036, 0.83, 23.768], [8.069, 7.639, 11.338], [0.185, 9.583, 21.756], [5.477, 7.832, 23.713], [2.625, 7.854, 17.695], [5.637, 2.718, 16.199], [3.036, 4.335, 23.777], [4.185, 6.082, 23.346], [0.379, 6.056, 19.672], [5.435, 9.578, 21.754], [6.56, 6.104, 18.093], [9.336, 0.731, 19.858], [6.516, 4.274, 20.122], [0.192, 6.077, 21.763], [1.448, 2.739, 18.107], [0.226, 0.827, 23.716], [7.959, 9.579, 21.96], [0.305, 9.844, 16.02], [6.568, 9.625, 18.146], [0.081, 6.218, 15.343], [5.76, 4.928, 13.554], [5.64, 2.25, 14.226], [5.152, 7.473, 13.457], [1.414, 9.561, 18.127], [7.642, 0.849, 14.068], [0.112, 2.521, 16.22], [7.564, 2.962, 12.797], [4.11, 7.677, 19.192], [7.952, 7.754, 17.677], [4.134, 5.974, 14.518], [1.533, 0.874, 16.358], [7.902, 4.388, 17.965], [6.523, 0.741, 16.064], [7.449, 7.082, 13.275], [6.535, 2.45, 18.146], [0.094, 7.939, 11.962], [9.25, 8.124, 14.166], [6.739, 8.122, 15.837]]}, "structure_after_r2SCAN": {"cell_angstrom": [10.5, 10.5, 29.0], "elements": "Si O Si O O Si Si O Si O O O O Si O Si O O O O Si O Si O O Si Si Si O O O O Si O O Si O O O Si O O O Si O Si O O O O O O O Si Si O O O O O O O Si Si Si O Si O O Si O O Hf Hf Hf Hf Hf O O O Hf Hf O Hf Hf O O O O O O Hf O O O O O O Hf Hf O Hf O O O O O O Hf O O O Hf O Hf O Hf Hf O O O O O Hf O Hf O O O O O Hf Hf O Hf Hf O O O O O O O O Zr O Gd O O O O Gd Gd O O Gd Zr O Gd O Gd O O O O", "tags": "111100101001000000000101111000010101001010100010101100110001111111110011222122222111221121121212111112121112121222121121221212121221122121112122111111111111111111111", "positions_angstrom": [[7.021, 4.744, 9.088], [3.94, 2.122, 9.695], [6.096, 3.246, 13.008], [1.093, 7.403, 15.918], [0.617, 8.298, 5.714], [5.634, 7.336, 8.395], [4.532, 3.441, 10.444], [6.863, 6.361, 8.844], [10.251, 8.91, 12.944], [8.092, 10.269, 7.791], [0.619, 5.64, 5.85], [4.815, 8.13, 9.53], [3.835, 1.949, 5.224], [0.667, 4.243, 6.68], [4.625, 6.351, 7.569], [8.202, 0.136, 6.196], [4.425, 3.103, 7.466], [7.179, 9.641, 5.384], [0.771, 4.534, 8.278], [8.822, 2.155, 8.425], [4.677, 1.736, 8.304], [5.521, 4.297, 9.498], [8.435, 2.931, 7.058], [2.23, 9.101, 9.854], [5.434, 2.87, 11.611], [2.562, 5.668, 11.523], [4.945, 8.937, 13.022], [1.352, 7.004, 6.31], [7.817, 1.752, 6.073], [5.42, 7.312, 5.223], [9.778, 3.491, 6.358], [9.907, 8.865, 9.684], [3.579, 0.453, 5.867], [9.772, 2.501, 11.512], [2.006, 3.444, 6.247], [3.574, 8.462, 10.508], [9.753, 10.49, 5.716], [1.272, 7.04, 7.944], [3.257, 7.049, 11.173], [5.799, 8.831, 5.789], [4.152, 9.401, 11.69], [2.869, 7.014, 5.762], [4.28, 9.521, 14.364], [7.788, 0.97, 8.839], [6.238, 1.427, 8.628], [0.658, 9.84, 6.212], [7.984, 4.26, 10.364], [2.009, 0.063, 5.657], [9.689, 6.37, 9.517], [0.725, 9.852, 7.821], [8.204, 0.674, 10.369], [9.542, 10.335, 12.33], [3.978, 0.544, 7.445], [3.627, 3.347, 6.07], [9.428, 7.594, 10.575], [0.488, 0.582, 10.202], [5.976, 8.555, 7.382], [4.214, 4.76, 5.471], [7.401, 4.099, 7.581], [2.44, 5.624, 13.176], [1.042, 9.329, 13.775], [6.537, 9.325, 13.025], [8.733, 3.778, 11.78], [0.678, 5.942, 9.054], [9.669, 0.923, 11.072], [3.92, 6.992, 15.917], [0.776, 9.681, 9.399], [9.252, 4.98, 12.73], [4.566, 9.791, 5.306], [4.319, 6.324, 5.966], [3.411, 4.368, 11.099], [1.316, 5.646, 10.51], [6.94, 3.872, 21.776], [9.527, 2.118, 22.874], [4.276, 9.121, 22.867], [2.794, 3.782, 17.129], [9.529, 9.118, 22.872], [8.38, 0.372, 23.3], [5.53, 5.619, 21.291], [2.809, 5.62, 21.487], [1.693, 3.872, 21.778], [5.461, 5.634, 19.201], [3.96, 1.909, 17.228], [0.083, 2.222, 19.226], [9.526, 5.617, 22.874], [5.571, 3.874, 23.251], [1.46, 3.812, 19.759], [4.217, 4.002, 18.705], [0.32, 7.373, 23.24], [3.925, 9.283, 17.374], [1.354, 4.014, 15.596], [1.693, 7.372, 21.771], [9.288, 1.916, 17.543], [8.379, 3.872, 23.302], [4.164, 0.401, 19.324], [0.32, 3.867, 23.248], [4.231, 4.036, 15.666], [1.444, 0.456, 19.577], [2.618, 0.416, 17.9], [5.388, 8.996, 15.915], [6.705, 0.324, 19.665], [6.942, 7.366, 21.772], [7.315, 3.057, 15.547], [2.806, 2.123, 21.491], [9.635, 4.067, 18.967], [9.455, 0.395, 15.051], [9.141, 5.566, 16.258], [0.282, 2.114, 21.292], [5.225, 2.2, 19.211], [8.061, 5.617, 21.48], [6.61, 7.403, 19.684], [5.527, 2.129, 21.291], [6.943, 0.371, 21.773], [2.806, 9.122, 21.479], [10.491, 8.991, 19.183], [5.569, 0.373, 23.239], [7.972, 0.333, 18.036], [5.269, 9.054, 19.215], [8.38, 7.364, 23.3], [1.982, 5.55, 17.791], [8.055, 2.123, 21.486], [3.13, 7.375, 23.298], [9.293, 9.298, 17.351], [4.277, 2.123, 22.877], [1.513, 7.424, 19.63], [1.69, 0.371, 21.773], [9.611, 7.159, 18.956], [3.13, 0.37, 23.298], [8.01, 7.575, 11.265], [0.278, 9.122, 21.287], [5.57, 7.372, 23.244], [2.611, 7.466, 17.46], [5.6, 2.243, 15.882], [3.129, 3.874, 23.308], [4.278, 5.622, 22.876], [0.46, 5.579, 19.234], [5.529, 9.117, 21.284], [6.556, 5.638, 17.602], [9.392, 0.281, 19.451], [6.607, 3.841, 19.674], [0.285, 5.616, 21.294], [1.471, 2.292, 17.708], [0.32, 0.366, 23.246], [8.052, 9.118, 21.49], [0.337, 9.354, 15.699], [6.585, 9.169, 17.709], [0.176, 5.738, 14.744], [5.828, 4.782, 13.477], [5.578, 1.986, 13.892], [5.022, 7.277, 13.226], [1.409, 9.143, 17.732], [7.62, 0.591, 13.859], [0.171, 2.088, 15.784], [7.675, 2.889, 12.731], [4.194, 7.234, 18.842], [8.023, 7.289, 17.303], [4.15, 5.741, 14.384], [1.56, 0.428, 16.023], [7.97, 3.943, 17.478], [6.364, 0.291, 15.72], [7.372, 7.022, 13.267], [6.565, 1.99, 17.762], [0.057, 7.794, 11.8], [9.294, 8.133, 14.046], [6.789, 7.711, 15.413]]}, "run_times": ["melt and quench of 2 cells with the learned potential PET-MAD, 64 runs (165 atoms): 2,067 to 12,737 s each on 4 vCPUs (AMD EPYC, Intel Xeon).", "r²SCAN relaxation in VASP, 128 runs (165 atoms): 1,001 to 4,158 s each on 16 vCPUs (AMD EPYC, Intel Xeon).", "HSE06 single point in VASP, 4 runs (165 atoms): 1,374 to 1,859 s each on 16 vCPUs (AMD EPYC, Intel Xeon)."]}